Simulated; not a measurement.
{"formula": "Ca2Rh4ZnAs3", "space_group": "P-4m2", "property": "relaxed structure and formation energy", "method": {"name": "r²SCAN", "program": "dft", "known_error": "On compounds other than oxides and halides in our tests, it missed measured formation enthalpies by 0.06 eV per atom and volumes by 1.6% on average. Its competing phases and elements may have used any of our builds. Put on one zero, their energies agreed within 0.13 meV per atom in nine of ten, but about one magnetic run in fifty ended in another state."}, "notes": ["A learned potential took the relaxation's first steps, and DFT finished it. No distortion of lower symmetry was looked for, except any that an order of spins or orbitals brings, so the crystal may be unstable against one.", "The hull is built from a list of measured and predicted phases of these elements, in the same method. Most of those were relaxed by a learned potential and then loosely by DFT, which in a few left the potential's cell as it was.", "In our tests the cohesive energies of 22 transition metals missed by 0.4 eV per atom on average, and a compound carries its elements' errors in proportion.", "The states at the Fermi level are averaged over about 0.1 eV.", "A label such as Rh1 counts that element's sites, in the structure's order.", "Our list of phases has no other structure of this formula, so none was compared."], "values": {"formation_energy_eV_per_atom": -0.828, "energy_above_hull_meV_per_atom": 32, "cohesive_energy_eV_per_atom": 4.43, "band_gap_eV": 0.0, "states_at_fermi_level_per_eV_per_atom": 0.48, "unenhanced_sommerfeld_coefficient_mJ_per_K2_per_mol_of_atoms": 1.13, "density_g_per_cm3": 7.39, "volume_Å3_per_atom": 17.57, "magnetic_order": "none", "dimensions_of_bonding": 3, "is_polar": false, "nearest_neighbours_Å": {"Rh–As": 2.37, "Rh–Zn": 2.47, "Ca–Rh": 3.16}, "neighbours": {"Ca": "8 Rh (4 at 3.16 and 4 at 3.32 Å), 6 As (4 at 3.18 and 2 at 3.25 Å) and 2 Zn at 3.25 Å [CaAs₆ trigonal prism]", "Rh1 and Rh2": "4 As at 2.49 Å, 4 Rh at 2.94 Å and 4 Ca at 3.32 Å [RhAs₄ tetrahedron]", "Rh3": "3 As (1 at 2.37 and 2 at 2.47 Å), 2 Zn at 2.47 Å and 4 Ca at 3.16 Å", "Zn": "4 Rh at 2.47 Å, 4 As at 2.94 Å and 4 Ca at 3.25 Å", "As1": "4 Rh at 2.47 Å, 4 Zn at 2.94 Å and 4 Ca at 3.25 Å", "As2": "5 Rh (1 at 2.37 and 4 at 2.49 Å) and 4 Ca at 3.18 Å"}, "lowest_mixture_of_other_formulas": [{"formula": "Ca5Rh19As12", "space_group": "P-62m", "share_of_atoms": 0.554, "formation_energy_eV_per_atom": -0.804, "structure_is_by_analogy": true}, {"formula": "Rh6Zn5As", "space_group": "Immm", "share_of_atoms": 0.215, "formation_energy_eV_per_atom": -0.507, "structure_is_from": "Alexandria"}, {"formula": "Ca4As3", "space_group": "Pbam", "share_of_atoms": 0.179, "formation_energy_eV_per_atom": -1.372, "structure_is_from": "the Materials Project"}, {"formula": "Ca2ZnAs2", "space_group": "Cmc2_1", "share_of_atoms": 0.051, "formation_energy_eV_per_atom": -1.163, "structure_is_by_analogy": true}], "energy_above_that_mixture_meV_per_atom": 32}, "structure": {"cell": {"a": 4.151, "c": 10.197}, "sites": [["Ca", "2g", 0, 0.5, 0.2547], ["Rh", "1a", 0, 0, 0], ["Rh", "1b", 0.5, 0.5, 0], ["Rh", "2g", 0, 0.5, 0.6317], ["Zn", "1c", 0.5, 0.5, 0.5], ["As", "1d", 0, 0, 0.5], ["As", "2g", 0, 0.5, 0.8645]], "relaxed_in": "r²SCAN", "before_relaxation": {"source": "a calculated one from the Alexandria database", "space_group": "P-4m2", "cell": {"a": 4.171, "c": 10.375}, "sites": [["Ca", "2g", 0, 0.5, 0.2542], ["Rh", "1a", 0, 0, 0], ["Rh", "1b", 0.5, 0.5, 0], ["Rh", "2g", 0, 0.5, 0.6341], ["Zn", "1c", 0.5, 0.5, 0.5], ["As", "1d", 0, 0, 0.5], ["As", "2g", 0, 0.5, 0.8653]]}}, "notes_on_the_results": {"notes": ["Through its 6 As, Ca shares faces with 2 Ca, edges with 2 Ca, 9 Rh and 2 Zn, and corners with 8 Ca (Ca–As–Ca 126 to 135°), 10 Rh and 4 Zn. Through their 4 As, Rh1 and Rh2 each share edges with 4 Ca and 4 Rh, and corners with 8 Ca and 8 Rh (Rh–As–Rh 113 to 124°). Through its 3 As, Rh3 shares edges with 5 Ca and 2 Zn, and corners with 2 Ca, 10 Rh (Rh–As–Rh 107 to 124°) and 4 Zn. Through its 4 As, Zn shares edges with 4 Ca, 4 Rh and 4 Zn, and corners with 8 Ca, 8 Rh and 4 Zn (Zn–As–Zn 180°).", "The formation energy is relative to fcc Ca, fcc Rh, hcp Zn and black As (not its usual form).", "No lower state came from starting with parallel or opposed spins."]}, "run_times": {"relaxation_and_ground_state": ["The learned potential PET-MAD, first guess at the structure, which DFT may not use (10 atoms): 12 s on 4 vCPUs (AMD EPYC).", "r²SCAN single point, 12 runs: from 21 s (10 atoms, 196 k-points, light settings) to 52 s (10 atoms, 196 k-points, spin-polarised, light settings) on 4 vCPUs, summing to 6.8 min.", "r²SCAN single point (20 atoms, 108 k-points, spin-polarised, light settings): 21 s on 16 vCPUs (AMD EPYC).", "r²SCAN relaxation (10 atoms, 256 k-points, 5 steps): 11 s on 16 vCPUs (AMD EPYC).", "r²SCAN single point with band energies (10 atoms, 256 k-points, bands at 126 k-points): 16 s on 16 vCPUs (AMD EPYC).", "Together these used 41 vCPU-minutes."]}}